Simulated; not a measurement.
{"step": "cyclo[C(CC)CHCHCHCH]* → cyclo[C(CC)CCHCHCH]* + H*", "face": "RuAl(110)", "about": "Part of a network of reactions for the thermal atomic layer deposition of RuAl on itself. The slab was cut from the crystal at rev-vdW-DF2's lattice (a = 2.993 Å), and is 6.3 Å thick, with its lowest 50% of atoms held and Al and Ru outermost. In rev-vdW-DF2 its surface energy is 42% above that of the lowest face that was tried, (100), at chemical potentials midway between those of the film's equilibria with its two neighbouring solids. In rev-vdW-DF2's tests of this slab with Cl, CO and an adatom, a finer k-mesh than the energies' moved an energy of adsorption by up to 0.007 eV (0.4%), a wider cell (where the site was the same) by 0.01 eV (0.6%), and more held layers by 0.05 eV (2.7%), where the percentages are of those energies' mean size. The clean slab has no moment in rev-vdW-DF2, but r²SCAN+rVV10 has a magnetic state that is 1 meV an atom lower, which isn't used.", "method": "Plane-wave PAW DFT in our DFT code. rev-vdW-DF2 made the structures and vibrations, from starts that learned potentials proposed, and r²SCAN+rVV10, optB88-vdW and RPBE are single points on those structures. optB88-vdW is close kin to rev-vdW-DF2, so their agreement shows little, and RPBE has no dispersion, so it binds large fragments too weakly. A star marks what is adsorbed. Each fragment is alone in its cell on a clean face, where a film that grows is crowded and rough. Energies are electronic, with no zero-point energy unless they say so. The slab is Al32Ru32, with its lowest 32 atoms held, in a cell of 1.01 nm² by 22.5 Å, with a dipole correction. Its k-mesh is 2×2 shifted for structures and 3×3 for energies, which are extrapolated from a Gaussian smearing of 0.2 eV. Each energy had a search for lower electronic states. rev-vdW-DF2's also tested for a magnet, and the other methods have spin only where it found one. Wavenumbers are with the slab held still, so by the reduced mass the stretch of a bond to one of its atoms is too low, by up to about half where that atom is much the lighter. Reactants and products are each at their lowest found, and apart, from runs that aren't among those timed here. Atoms count as bonded within 1.22 times the sum of their covalent radii plus 0.1 Å, and hollows of different stacking aren't told apart.", "search": "The learned potential PET-MAD began 18 scans and 40 guesses with the bonds half made, and refined the lowest, which it also tried at 24 other places. Another learned potential climbed from 32 copies of the lowest tops. DFT tried 2 of the lowest paths, and a lower one may exist. Moves between sites and conformers are taken to be faster than the step. One calculator jumped between all these structures, which is the likely cause of any warning on its trajectory's energy.", "known_errors": ["Against 15 barriers of small molecules on Ru, Rh, Ir and NiAl, derived from measurements (three are those of functionals that match molecular beams, one of them RPBE), the mean absolute error was 0.41 eV (46% of the mean size) in rev-vdW-DF2, 0.50 (55%) in r²SCAN+rVV10, 0.35 (39%) in optB88-vdW and 0.16 (18%) in RPBE. On average rev-vdW-DF2 put the 7 from the gas 0.56 eV (77%) too low, the 5 splittings on the surface 0.29 eV (31%) too low and the 3 recombinations 0.28 eV (22%) too high. In rev-vdW-DF2, 29 differences between them of over 0.2 eV (0.87 on average) were 58% off, and 86% had the right sign. So rev-vdW-DF2 missed our pass mark (0.2 eV and 25%, with differences under 50% off and 85% right in sign). RPBE met it. Trends between faces are barely tested. No measured case had a halogen, a precursor or a large ligand, or was on Mo or a silicide.", "A random 162 steps were searched again on PET-MAD alone, about three times as hard and from another seed. In rev-vdW-DF2 its top was over 0.1 eV lower (about 14% of a typical barrier) in 24, and that much higher in 11. Only 10 of the lower ones were converged saddles that lead to the products, and those were at most 0.5 eV lower.", "As a test of the program alone, VASP made r²SCAN+rVV10 single points on the same structures for 1099 steps of smaller fragments without spin. Its barriers differed from our DFT code's by a mean 0.004 eV (0.6% of their mean size), and by at most 0.03."], "outcome": "The top is a saddle that was converged on DFT's forces, with a negative curvature along its mode. DFT relaxations from its two sides gave the structures before and after it. Those could stop at 0.05 eV/Å, so either may be a shelf and no true minimum.", "top_above_the_reactants_eV": {"rev-vdW-DF2": 0.57, "r²SCAN+rVV10": 0.46, "optB88-vdW": 0.63, "RPBE": 0.54, "range": "0.17 eV, 31% of their mean size (0.17 eV without RPBE)"}, "reaction_energy_eV": {"rev-vdW-DF2": 0.0, "r²SCAN+rVV10": -0.19, "optB88-vdW": 0.06, "RPBE": -0.01, "range": "0.25 eV, of values near zero (0.25 eV without RPBE)", "signs": "differ"}, "rates": {"about": "By transition-state theory, at kT/h over the highest in free energy of the top and the two sides, with no tunnelling, diffusion or count of equivalent paths. Where two fragments meet, a constant is per site, and is to be multiplied by both coverages. The adsorbate's atoms vibrate harmonically on a rigid slab, with imaginary modes and those under 50 cm⁻¹ raised to that, which understates the entropy of what is loosely bound.", "°C": [200, 300, 400], "forward": {"rev-vdW-DF2_zero_point_change_to_the_top_eV": -0.14, "rev-vdW-DF2_prefactor_over_the_top_at_300_°C_per_s": "7.3e+12", "log10_rate_constant_per_s": {"rev-vdW-DF2": [8.2, 9.1, 9.7], "r²SCAN+rVV10": [9.4, 10.0, 10.5], "optB88-vdW": [7.6, 8.6, 9.3], "RPBE": [8.5, 9.3, 9.9], "range": [1.8, 1.4, 1.2], "range_without_RPBE": [1.8, 1.4, 1.2]}}, "backward": {"rev-vdW-DF2_zero_point_change_to_the_top_eV": -0.03, "rev-vdW-DF2_prefactor_over_the_top_at_300_°C_per_s": "1.1e+13", "log10_rate_constant_per_s": {"rev-vdW-DF2": [7.3, 8.3, 9.1], "r²SCAN+rVV10": [6.4, 7.6, 8.5], "optB88-vdW": [7.2, 8.3, 9.1], "RPBE": [7.4, 8.4, 9.2], "range": [1.0, 0.8, 0.7], "range_without_RPBE": [0.9, 0.7, 0.6]}}}, "in_rev-vdW-DF2": {"apart": {"cyclo[C(CC)CHCHCHCH]*": "C to 1 Al and 2 Ru; C to 1 Al and 1 Ru; C to 1 Al; C to 1 Ru (×4)", "cyclo[C(CC)CCHCHCH]*": "C to 1 Al and 2 Ru; C to 1 Al and 1 Ru (×2); C to 2 Ru; C to 1 Ru (×3)", "H*": "H to 2 Ru"}, "along_the_path": {"before": {"eV_against_the_top_on_the_structures_mesh": -0.39, "parting_C10–H11_Å": 1.11, "bonded": "C to 1 Al and 2 Ru; C to 1 Al and 1 Ru; C to 1 Ru (×5)"}, "top": {"eV_against_the_top_on_the_structures_mesh": 0.0, "parting_C10–H11_Å": 1.59, "bonded": "C to 1 Al and 2 Ru; C to 1 Al and 1 Ru; C to 1 Ru (×4); C to 2 Ru; H to 1 Ru"}, "after": {"eV_against_the_top_on_the_structures_mesh": -0.62, "parting_C10–H11_Å": 2.92, "bonded": "C to 1 Al and 2 Ru; C to 1 Al and 1 Ru (×2); C to 1 Ru (×3); C to 2 Ru; H to 2 Ru"}}, "at_the_top": {"bonds_to_the_slab_Å": {"C1–Ru(s)": [1.92, 2.18], "C1–Al(s)": [2.15], "C2–Al(s)": [2.19], "C2–Ru(s)": [2.21], "C3–Ru(s)": [2.29], "C4–Ru(s)": [2.26], "C6–Ru(s)": [2.26], "C8–Ru(s)": [2.24], "C10–Ru(s)": [2.08, 2.17], "H11–Ru(s)": [1.69]}, "own_bonds_Å": {"C1–C2": 1.33, "C2–C3": 1.44, "C3–C4": 1.44, "C4–C6": 1.43, "C6–C8": 1.43, "C3–C10": 1.5, "C8–C10": 1.46}, "bader_charge_e": -1.48, "bader_charges_e": {"C1": -0.6, "C2": -0.44, "C3": -0.07, "C4": -0.11, "C6": -0.09, "C8": -0.13, "C10": -0.24}, "work_function_eV": {"clean": 4.91, "with_it": 4.3}, "d_band_centre_of_the_bonded_atoms_when_clean_eV": -0.83, "largest_move_of_a_slab_atom_Å": 0.45, "wavenumbers_cm-1": "869i 172 196 236 290 316 337 373 381 444 475 561 573 617 640 779 824 840 881 901 1007 1033 1082 1147 1178 1294 1357 1373 1543 1730 3083 3118 3133", "structure_Å": "C1 0.00 0.00 1.29; C2 0.06 -1.28 1.66; C3 1.11 -2.19 2.04; C4 0.90 -3.56 2.42; H5 -0.07 -3.98 2.68; C6 2.16 -4.22 2.57; H7 2.31 -5.23 2.94; C8 3.18 -3.28 2.26; H9 4.25 -3.43 2.42; C10 2.58 -2.03 1.79; H11 3.33 -0.63 1.79; Al(s) 1.12 -1.02 -0.23; Ru(s) 0.17 1.44 0.03; Ru(s) -1.51 -1.06 0.13; Ru(s) 1.94 -3.57 0.41; Ru(s) 3.59 -1.15 0.20"}}, "run_times": ["a search for a fragment's poses with the learned potential PET-MAD (75 atoms): 424 s on 16 vCPUs (AMD EPYC).", "a search for a step's saddles with the learned potential PET-MAD (75 atoms): 686 s on 16 vCPUs (AMD EPYC).", "rev-vdW-DF2 search for a saddle and its ends in our DFT code, with the learned potential PET-MAD choosing the steps (75 atoms): 463 s on 16 vCPUs (AMD EPYC).", "rev-vdW-DF2 relaxation of a slab in our DFT code (64 atoms): 22 s on 16 vCPUs (AMD EPYC).", "rev-vdW-DF2 single point on a slab in our DFT code, with a search for lower electronic states, 3 runs (64 to 75 atoms): 40 to 566 s each on 16 vCPUs (Intel Xeon).", "r²SCAN+rVV10 single point on a slab in our DFT code, with a search for lower electronic states, 2 runs (64 to 75 atoms): 60 to 490 s each on 16 vCPUs (AMD EPYC, Intel Xeon).", "optB88-vdW single point on a slab in our DFT code, with a search for lower electronic states, 2 runs (64 to 75 atoms): 61 to 104 s each on 16 vCPUs (Intel Xeon).", "RPBE single point on a slab in our DFT code, with a search for lower electronic states, 2 runs (64 to 75 atoms): 22 to 45 s each on 16 vCPUs (Intel Xeon).", "searches for saddles and their ends with a learned potential, and not DFT (75 atoms): 15 s on one shared H100.", "rev-vdW-DF2 force constants of an adsorbate by finite differences in our DFT code, 2 runs (75 atoms): 380 to 545 s each on 16 vCPUs (Intel Xeon)."]}